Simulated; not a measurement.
{"formula": "Y3GeOS", "space_group": "P2_1/m", "property": "optical response and colour of a metal", "method": {"name": "r²SCAN", "program": "dft", "known_error": "In our tests on 21 metals, its reflectance near 633 nm missed the measured one by 4 percentage points in the median, but by 19 to 28 in copper, TiN and AuAl₂, and in an earlier test by 38 in VN."}, "notes": ["The spectrum is that of independent particles, without local fields or spin–orbit coupling. The free electrons' damping isn't calculated, but taken as 0.1 eV. The transitions between bands are smeared by 0.1 eV, and their lifetimes, which would smooth peaks and dips, are left out.", "A reflectance is a flat surface's at normal incidence, and the colour is that of its mirror reflection in daylight. They and ε are means over polarisations. The film is free-standing and has that mean ε, and the sunlight is AM1.5G. The sphere is far smaller than the wavelength, and a value for a range is a mean over photon energy.", "The lowest plasmon is taken as the first energy at which ε₁ rises through zero with an ε₂ under 2, or under 5 if that zero is sharp. The strongest peak of energy loss can lie far higher. Over 8 eV ε₁ often grazes zero, so the plasmon can be many eV wide, and another zero could have counted. Its energy hasn't been tested against measurement."], "values": {"unscreened_plasma_energy_of_free_electrons_eV": 2.31, "least_unscreened_plasma_energy_over_polarisations_eV": 1.8, "polarisation_of_plasmon_and_onset": "in the direction in which the crystal conducts best", "lowest_plasmon_eV": 14.77, "interband_onset_eV": null, "reflectance_percent": {"450 nm": 33, "550 nm": 34, "633 nm": 35, "650 nm": 34}, "permittivity_at_633_nm": {"ε1": 5.6, "ε2": 8.2}, "interband_ε2": {"0.5 eV": 18, "0.75 eV": 16, "1 eV": 12, "1.25 eV": 9.4, "1.5 eV": 7.9, "2 eV": 8.3, "3 eV": 6.3, "5 eV": 5.8}, "colour_CIELAB": {"L*": 65, "a*": -2, "b*": 2, "C*": 3}, "sunlight_absorbed_by_an_opaque_piece_percent": 63, "daylight_through_a_10_nm_film_percent": 44, "width_of_hyperbolic_range_eV": 0.0, "absorption_of_a_small_sphere_in_water_um2_per_um3": {"400 to 700 nm": 19, "700 to 1350 nm": 8.7}, "mean_interband_ε2_from_800_to_2500_nm": 12}, "structure": {"cell": {"a": 8.164, "b": 3.933, "c": 8.581, "beta": 100.99}, "sites": [["Y", "2e", 0.0928, 0.25, 0.3285], ["Y", "2e", 0.3246, 0.25, 0.9903], ["Y", "2e", 0.5999, 0.25, 0.355], ["Ge", "2e", 0.6685, 0.25, 0.7122], ["O", "2e", 0.5975, 0.25, 0.0932], ["S", "2e", 0.1511, 0.25, 0.6591]], "relaxed_in": "r²SCAN", "starting_structure": "a calculated one from the Alexandria database"}, "ground_state": {"method": "r²SCAN", "program": "dft", "energy_above_hull_meV_per_atom": 87, "magnetic_order": "none"}, "notes_on_the_results": {"notes": ["The free electrons' plasma energy is 2.31 eV (2.5 along b, 2.5 nearly perpendicular to the bc plane and 1.8 at 4° from c). The plasmon is given for light polarised in the direction in which the crystal conducts best. That polarisation's ε₁ first rises through zero at 1.32 eV, but with an ε₂ of 9.8 that is too damped to count as a plasmon. The lowest zero that is sharp, or has little loss, is the plasmon at 14.77 eV.", "For light polarised in the direction in which the crystal conducts best, the ε₂ of the transitions between bands is already over 1 at 0.3 eV, the lowest energy that is looked at, so no onset is given. A clear window, in which it stays under 1 just above the plasmon, is looked for only where the plasmon lies under 5 eV.", "At 633 nm, depending on the polarisation, the reflectance runs from 33 to 36%, a contrast of 3 points.", "The absorption of a small sphere of it in water has no strong, clear peak between 0.5 and 5 eV, but rises to 45 μm² per μm³ by 5 eV. The sphere's plasmon needs ε₁ near −3.5 and a small ε₂.", "From 0.43 eV to 1.32 eV, ε₁ is negative for one polarisation and positive for another, and that is the widest of several such stretches. But to count as hyperbolic it has to be larger in size than ε₂ in both, and no such range is 0.05 eV wide. Within that stretch it comes nearest at 0.52 eV, where ε is −8.4 + 21i perpendicular to the bc plane and 4.4 + 12i along c."]}, "run_times": {"this_property": ["r²SCAN single point with independent-particle optics (12 atoms, 210 k-points, 105-point k-mesh for the optics, 167 bands, k·p interpolation between the k-points): 27 s on 16 vCPUs (AMD EPYC)."]}}